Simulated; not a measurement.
{"formula": "Fe2CrTi3(PO4)6", "space_group": "P1", "property": "Bader charges", "method": {"name": "r²SCAN+U (U = 2.5 eV on Fe, 1 eV on Cr and 1.4 eV on Ti), with Bader's analysis of the density", "program": "our DFT code", "known_error": "In our tests on over 100 crystals, our DFT code's and VASP's mean charges of an element differed by 0.01 e in the median, and by about 0.3 e at most, in perchlorates, where our DFT code's match a calculation with all the electrons."}, "notes": ["Sites are numbered by element in the order of the structure's list, and are given only where an element's atoms differ by 0.05 e or more.", "A Bader charge is not an oxidation state: in a salt it's usually smaller, and in an alloy it also counts how the atoms share the space.", "Our own script averages the atoms' charges, and gives any maximum of the density on a bond between two like atoms of a non-metal or metalloid to those atoms.", "The remaining notes are on the crystal's structure and ground state.", "In our tests on oxides, the gap in r²SCAN with a U missed measured ones by 0.5 eV on average, and was about as often too wide as too narrow.", "r²SCAN+U can choose the wrong magnetic order, or give one to a crystal that really has none.", "With a U, an order of the d orbitals can distort a crystal far more than it really does."], "caution": "The crystal's structure or ground state is in some doubt; see the notes after the results.", "structure": {"cell": {"a": 8.428, "b": 8.503, "c": 8.503, "alpha": 60.65, "beta": 60.88, "gamma": 60.9}, "sites": [["Fe", "1a", 0, 0, 0], ["Fe", "1a", 0.4968, 0.4983, 0.4992], ["Cr", "1a", 0.639, 0.6397, 0.64], ["Ti", "1a", 0.1444, 0.1458, 0.1462], ["Ti", "1a", 0.3585, 0.3583, 0.3572], ["Ti", "1a", 0.8554, 0.8542, 0.8538], ["P", "1a", 0.0376, 0.4564, 0.7521], ["P", "1a", 0.2523, 0.9543, 0.5466], ["P", "1a", 0.4543, 0.7526, 0.0346], ["P", "1a", 0.5479, 0.2516, 0.9554], ["P", "1a", 0.7521, 0.0359, 0.4549], ["P", "1a", 0.9526, 0.5455, 0.2528], ["O", "1a", 0.0049, 0.3827, 0.1853], ["O", "1a", 0.0605, 0.2615, 0.9148], ["O", "1a", 0.0888, 0.9327, 0.7415], ["O", "1a", 0.1083, 0.5122, 0.316], ["O", "1a", 0.1838, 0.0055, 0.3839], ["O", "1a", 0.2344, 0.4503, 0.593], ["O", "1a", 0.2564, 0.9138, 0.0589], ["O", "1a", 0.3135, 0.1108, 0.5128], ["O", "1a", 0.3854, 0.1817, 0.0067], ["O", "1a", 0.4106, 0.7594, 0.5555], ["O", "1a", 0.4498, 0.5923, 0.2282], ["O", "1a", 0.4885, 0.6949, 0.8766], ["O", "1a", 0.5137, 0.3123, 0.1116], ["O", "1a", 0.5535, 0.4116, 0.7617], ["O", "1a", 0.5932, 0.2305, 0.4472], ["O", "1a", 0.6129, 0.8266, 0.9857], ["O", "1a", 0.6943, 0.8776, 0.4881], ["O", "1a", 0.7444, 0.0887, 0.935], ["O", "1a", 0.7559, 0.5526, 0.4115], ["O", "1a", 0.8243, 0.9867, 0.6143], ["O", "1a", 0.8804, 0.4901, 0.6915], ["O", "1a", 0.9142, 0.0617, 0.2588], ["O", "1a", 0.9334, 0.7391, 0.0884], ["O", "1a", 0.9881, 0.6153, 0.8235]], "relaxed_in": "r²SCAN+U (U = 2.5 eV on Fe, 1 eV on Cr and 1.4 eV on Ti)", "starting_structure": "a calculated one from the Materials Project"}, "values": {"mean_charges_e": {"Fe": 1.57, "Cr": 2.02, "Ti": 2.38, "P": 3.91, "O": -1.49}, "charges_of_unlike_sites_e": {"Ti1": 2.47, "Ti2": 2.19, "Ti3": 2.48, "O1": -1.44, "O2": -1.5, "O3": -1.49, "O4": -1.51, "O5": -1.44, "O6": -1.53, "O7": -1.5, "O8": -1.52, "O9": -1.44, "O10": -1.5, "O11": -1.52, "O12": -1.5, "O13": -1.51, "O14": -1.5, "O15": -1.52, "O16": -1.44, "O17": -1.5, "O18": -1.5, "O19": -1.5, "O20": -1.44, "O21": -1.5, "O22": -1.49, "O23": -1.5, "O24": -1.44}, "mean_basin_volumes_Å3": {"Fe": 11.2, "Cr": 7.6, "Ti": 7.2, "P": 2.8, "O": 15.2}}, "ground_state": {"method": "r²SCAN+U", "program": "our DFT code", "energy_above_hull_meV_per_atom": 4, "magnetic_order": "ferrimagnetic", "kind_of_order_is_decided_in_this_method": false}, "notes_on_the_results": {"notes": ["The remaining notes are on the crystal's structure and ground state.", "The crystal's structure is within 0.1 Å of space group R3.", "The crystal's relaxation began in space group R3 with 36 atoms in the primitive cell, and didn't keep that symmetry.", "The magnetic order is undecided, since the lowest states are too close to rank with confidence."]}, "run_times": {"this_property": ["Our DFT code, r²SCAN+U single point with Bader charges (36 atoms, 144 k-points, spin-polarised): 7.9 min on 16 vCPUs (AMD EPYC)."]}}